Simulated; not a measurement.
{"formula": "CdZnSe2", "space_group": "I-42d", "property": "point defect", "of": {"defect": "Li on Zn's site"}, "method": {"name": "r²SCAN+rVV10 supercell at one k-point, searched from several starting structures in PBEsol, corrected for its size, and set against HSE06's band edges", "program": "VASP 6.6.1, with our DFT code for the band edges and the permittivity, and pydefect 0.10.1 for the correction", "known_error": "Twenty-four acceptors' levels were 0.26 eV from measured ones on average, and mostly too deep; formation energies were 0.5 eV off for Schottky and Frenkel pairs, nearly all in halides, and a like calculation of neutral oxygen vacancies was 0.8 eV off."}, "notes": ["Charges from +1 to −1 were calculated, in a supercell of 48 atoms whose images lie 11.0 Å apart. There, at one mean-value k-point, away from Γ, VASP relaxed eight defect structures with PBEsol, and then, with r²SCAN+rVV10, the best at each charge that the defect held. A relaxation stops, often at its first step in the second functional, once it is predicted to gain under 4 meV more in the first or 8 meV in the second, and that gain is counted. One that runs out of steps may have up to 50 meV left. The size correction (after Kumagai and Oba) uses a static permittivity of 9.7.", "Only the nearest neighbours are listed, so longer bonds may be left out.", "The remaining notes are on the crystal's structure and ground state.", "The gap in r²SCAN+rVV10 is typically 20 to 30% too narrow, by our tests."], "structure": {"cell": {"a": 5.895, "c": 11.604}, "sites": [["Cd", "4a", 0, 0, 0], ["Zn", "4b", 0, 0, 0.5], ["Se", "8d", 0.278, 0.25, 0.125]], "relaxed_in": "r²SCAN+rVV10", "starting_structure": "a calculated one from the Alexandria database"}, "values": {"host_band_gap_eV": 1.9, "stable_charges": [0, -1], "transition_levels": [{"charges": "0/-1", "above_valence_band_eV": 0.07, "below_conduction_band_eV": 1.83, "kind": "shallow acceptor"}], "formation_energy_with_fermi_level_at_valence_band_top_eV": {"+1": 1.28, "0": 1.11, "-1": 1.18}, "formation_energy_with_fermi_level_in_mid_gap_eV": 0.22, "growth_for_these_energies": {"favours_the_defect": "most", "chemical_potentials_from_elements_at_0_K_eV": {"Li": -2.13, "Zn": -1.66}, "in_equilibrium_with": ["elemental Se", "solid ZnSe from the Materials Project", "solid Li₂Se from the Materials Project"]}}, "ground_state": {"method": "r²SCAN+rVV10", "program": "our DFT code", "energy_above_hull_meV_per_atom": 4, "magnetic_order": "none"}, "notes_on_the_results": {"notes": ["Aligned by the mean electrostatic potential, HSE06's valence-band top lies 0.30 eV below r²SCAN+rVV10's, and its conduction-band bottom 0.25 eV above r²SCAN+rVV10's, whose gap is 1.35 eV with the supercell's settings. Unless it is said below, a deep level stays put while those edges move, so its depth changes by that edge's shift.", "The level (0/−1) is shallow: no deeper state of its hole was found by a search that began in PBEsol, and a hydrogen-like model with a calculated band mass of 0.49 free-electron masses binds it by roughly 0.07 eV. No positive state was found to be stable in the gap (though the crossing (+1/−1) lies only 0.05 eV inside the valence band).", "At a charge of −1, it has 4 Se at 2.47 Å, where Zn had 4 Se at 2.45 Å.", "At a charge of +1 it or the atoms near it can rearrange, but the best such structure that was found misses being stable by 0.17 eV where it comes nearest: it has 4 Se at 2.36 to 2.52 Å, where Zn had 4 Se at 2.45 Å, and lies 0.5 Å off the site, and 2 Se atoms have moved 0.8 Å off their sites, and two Se have formed a bond of 2.43 Å.", "These energies put the crystal 4 meV per atom above its competing phases of other formulas, which is within the functional's error, so it is taken as level with them, which narrows the chemical potentials' range or fixes them.", "With the Fermi level less than 0.73 eV below the conduction-band bottom its energy is below zero, so it would form until it had pushed the Fermi level back."]}, "run_times": {"this_property": ["Our DFT code, r²SCAN single point, 2 runs (8 atoms): 6 s (75 k-points) and 8 s (200 k-points) on 4 vCPUs (AMD EPYC).", "Our DFT code, r²SCAN single point with band energies, 3 runs (8 atoms): from 6 s (75 k-points, bands at 3 k-points) to 10 s (5×5×5 k-mesh, bands at 4 k-points) on 4 vCPUs (AMD EPYC), summing to 26 s.", "Our DFT code, HSE06 single point (8 atoms, 75 k-points): 26 s on 16 vCPUs (AMD EPYC).", "Our DFT code, r²SCAN DFPT Γ-point phonons, permittivity and Born charges with their ground state (8 atoms, 147 k-points, further k-points of its own for the field's response): 54 s on 16 vCPUs (AMD EPYC).", "pydefect, finite-size charge corrections, 8 runs: 2 s each on 4 vCPUs (AMD EPYC), summing to 16 s.", "Its runs, timed or not, include those on the perfect crystal, and any on an element, but not those behind its hull of competing phases."]}}